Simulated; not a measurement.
{"title": "SiHCl₃(g) → SiHCl₂* + Cl*, at whichever two nearby dimer atoms give the lowest path (bare Si and bare Si) on Si(001)-2×1, strained by +1.5% in its plane", "sort": "dissociative adsorption", "process": "epitaxy on Si from the vapour, or its doping, pretreatment or contamination", "equation": "SiHCl₃(g) → SiHCl₂* + Cl*", "surface": "Si(001)-2×1, strained by +1.5% in its plane: rows of dimers, eight to a cell. It is clean. The site is whichever two nearby dimer atoms give the lowest path (Si and Si), which are bare. In the equation, * marks a group on the surface.", "molecules": ["trichlorosilane"], "series": [{"series": "dissociative adsorption, as the strain changes (reaction: SiHCl₃(g) → SiHCl₂* + Cl*; crystal: Si; face: (001)-2×1; cover of the other sites: none; at whichever two nearby dimer atoms give the lowest path (bare Si and bare Si))", "what_changes": "the strain", "here": "strained by +1.5% in its plane"}, {"series": "dissociative adsorption, as the reaction changes (crystal: Si; face: (001)-2×1; cover of the other sites: none; strain: strained by +1.5% in its plane; at whichever two nearby dimer atoms give the lowest path (bare Si and bare Si))", "what_changes": "the reaction", "here": "SiHCl₃(g) → SiHCl₂* + Cl*"}, {"series": "dissociative adsorption, as the crystal changes (reaction: SiHCl₃(g) → SiHCl₂* + Cl*; face: (001)-2×1; cover of the other sites: none; site: whichever two nearby dimer atoms give the lowest path; strain: strained by +1.5% in its plane)", "what_changes": "the crystal", "here": "Si, at whichever two nearby dimer atoms give the lowest path (bare Si and bare Si)"}], "method": {"slab": "The slab has 7 atomic layers, and was built, before its strain, at the bulk's r²SCAN+rVV10 lattice constants. Its lowest two layers are held, as is the underside's ending of H. The top's reconstruction and cover were chosen, and weren't tested against others. For this record DFT relaxed all but the 64 held atoms of the slab's 144 (Si₁₁₂H₃₂), in a periodic cell of 15.61 by 15.61 Å at 90° (2.44 nm²) that is 27.5 Å high.", "dft": "Plane-wave PAW DFT in our DFT code, with a cutoff of 510 eV (around which the plane waves fade out), the single k-point (0.25, 0.25), Gaussian smearing of 0.02 eV and a dipole correction. Each gas is one molecule in a box, at the same cutoff. Structures were converged on r²SCAN+rVV10's own forces, to 0.03 eV/Å unless a doubt says otherwise, by our optimiser, in which a learned potential only chooses the next point. Each energy is then a single point with a search for lower electronic states, magnetic ones included. The values in HSE06-D3(BJ), rev-vdW-DF2 and RPBE are such single points on r²SCAN+rVV10's structures, and not those methods' own minima or saddles. RPBE has no dispersion term, so can put a state that dispersion binds, as it does a large adsorbed molecule, far too high.", "search": "Paths were searched with the potential PET-MAD (PET-MAD-S 1.6, learned from r²SCAN without spin), with D3(BJ) added. From 10 choices of reacting atoms it relaxed 144 poses with the bonds half made, tried to climb from 17 of them to saddles, and drove the bonds from 10 other starts, and found 7 paths, repeats included. The choices were of these sorts: the two halves go to the two atoms of one dimer; the two halves go to neighbouring atoms of two dimers in one row; the two halves go to facing atoms of two dimer rows; the two halves go to opposite ends of two neighbouring dimers. 5 of the lowest paths were then tried in DFT. The record gives one that runs downhill from the gas if there is one, and otherwise the lowest, preferring those without side reactions. Each saddle has a negative curvature in DFT, and was followed down on both sides. A lower path, or another reaction altogether, may exist. Any barrier between the gas and the path's start wasn't searched for in DFT.", "zero_point_terms": "They are harmonic, from the vibrations of 11 atoms at and around the reacting bonds, with all the others held. Each is for r²SCAN+rVV10's own states, and needn't suit a method whose value is between others.", "warnings": "The optimiser's points go through the program's interface for dynamics, which can warn of a trajectory's energy whenever the search jumps to an unrelated structure. A real change of electronic state at a given structure shows against its single point, and is then listed as a doubt."}, "known_errors": ["This sort of step missed our check against measurements. Against 3 measured activation energies of hydrides' and HCl's sticking on Si(001) and Ge(001), with zero-point terms added and the lowest of our mechanisms for each, r²SCAN+rVV10 was off by 0.33 eV on average (98% of their mean size), and too low in each. On the same structures the error was 0.26 eV (77%) in HSE06-D3(BJ), 0.21 eV (62%) in rev-vdW-DF2, 0.19 eV (57%) in RPBE. An apparent activation energy of sticking is only a rough measure of the saddle's energy from the gas.", "In 94 random steps of this kind, a second search with two to four times the tries found a path more than 0.1 eV lower, or one with no barrier, in 6, where barriers averaged 1.0 eV. Six slower ones hadn't ended, and neither search can find a mechanism that wasn't among its routes.", "On our structures, mostly of non-metals, VASP's single points repeated 133 of r²SCAN+rVV10's barriers to 0.008 eV on average (1% of their mean size), and 159 reaction energies to 0.012 eV (1%). A finer k-mesh moved such values by under 0.01 eV on average (under 1%), and by 0.17 eV at most.", "Energies are electronic ones, extrapolated to no smearing, with no zero-point, thermal or entropy terms and no spin–orbit coupling. They hold for this slab and coverage, and the slab's size wasn't varied for this case."], "doubts": ["Some of these results are doubtful; see the notes after them."], "reacting_bonds": {"site_and_mechanism": "the two halves go to the two atoms of one dimer", "bonds_to_form": ["Si145–Si12", "Cl146–Si11"], "bonds_to_break": ["Si145–Cl146"]}, "outcome": "One saddle was found on the path.", "values": [{"quantity": "barrier", "definition": "The energy of the saddle less that of the path's start.", "eV": {"r²SCAN+rVV10": 0.12, "HSE06-D3(BJ)": 0.08, "rev-vdW-DF2": 0.14, "RPBE": 0.22}, "agreement": "The slab's 3 methods with dispersion span 0.06 eV, or 50% of r²SCAN+rVV10's value.", "zero_point_term_to_add_eV": {"r²SCAN+rVV10": -0.01}}, {"quantity": "saddle's energy from the gas", "definition": "The energy of the saddle less that of the reactants apart. It's negative where the saddle lies below the gas's level.", "eV": {"r²SCAN+rVV10": -0.27, "HSE06-D3(BJ)": -0.44, "rev-vdW-DF2": -0.25, "RPBE": 0.36}, "agreement": "The slab's 3 methods with dispersion agree on the sign, and span 0.19 eV, or 70% of r²SCAN+rVV10's value. RPBE, without dispersion, has the opposite sign to r²SCAN+rVV10.", "zero_point_term_to_add_eV": {"r²SCAN+rVV10": 0.0}}, {"quantity": "reverse barrier", "definition": "The energy of the saddle less that of the path's end.", "eV": {"r²SCAN+rVV10": 2.2, "HSE06-D3(BJ)": 2.22, "rev-vdW-DF2": 2.07, "RPBE": 1.94}, "agreement": "The slab's 3 methods with dispersion span 0.15 eV, or 7% of r²SCAN+rVV10's value.", "zero_point_term_to_add_eV": {"r²SCAN+rVV10": -0.03}}, {"quantity": "largest rise", "definition": "Each method's own largest rise from one state to a later one, between the reactants and the products, among the states that it calculated. In r²SCAN+rVV10 it's from the path's start to the saddle.", "eV": {"r²SCAN+rVV10": 0.12, "HSE06-D3(BJ)": 0.08, "rev-vdW-DF2": 0.14, "RPBE": 0.36}, "agreement": "The slab's 3 methods with dispersion span 0.06 eV, or 50% of r²SCAN+rVV10's value.", "zero_point_term_to_add_eV": {"r²SCAN+rVV10": -0.01}}, {"quantity": "adsorption energy", "definition": "The energy of the path's start less that of the reactants apart. It's negative where the gas binds, before it reacts. Only places near the reacting sites were searched.", "eV": {"r²SCAN+rVV10": -0.39, "HSE06-D3(BJ)": -0.52, "rev-vdW-DF2": -0.39, "RPBE": 0.14}, "agreement": "The slab's 3 methods with dispersion agree on the sign, and span 0.13 eV, or 33% of r²SCAN+rVV10's value. RPBE, without dispersion, has the opposite sign to r²SCAN+rVV10.", "zero_point_term_to_add_eV": {"r²SCAN+rVV10": 0.01}}, {"quantity": "reaction energy", "definition": "The energy of the path's end less that of the reactants apart. It's negative where the step releases energy. The product is the minimum in which this path ends, and may not be the lowest.", "eV": {"r²SCAN+rVV10": -2.47, "HSE06-D3(BJ)": -2.66, "rev-vdW-DF2": -2.32, "RPBE": -1.58}, "agreement": "The slab's 3 methods with dispersion agree on the sign, and span 0.34 eV, or 14% of r²SCAN+rVV10's value. RPBE, without dispersion, has the same sign as r²SCAN+rVV10.", "zero_point_term_to_add_eV": {"r²SCAN+rVV10": 0.03}}], "rate_constants": {"about": "log₁₀ of rates in s⁻¹ over one saddle at one site, by harmonic transition-state theory. Each takes its method's energies, and r²SCAN+rVV10's quantum vibrations of the atoms that the zero-point terms cover, with those under 50 cm⁻¹ raised to that. The spread is that of the methods with dispersion. It isn't the whole error, since tunnelling, other paths, anharmonic motion and the other atoms' entropy are left out. None is given where a barrier is too low for the theory, or from a molecule that the method binds by under 3kT. They haven't been checked against measurements, and aren't rates of growth or etching.", "tables": [{"of": "From the gas over the saddle. It's for a free site and an ideal gas at 1 Torr, and holds while adsorbed molecules mostly desorb again. None is given where they would mostly fill the site.", "rates": [{"celsius": 400, "log10_per_second": {"r²SCAN+rVV10": 2.4, "HSE06-D3(BJ)": 3.7, "rev-vdW-DF2": 2.3, "RPBE": -2.3}, "spread_in_decades": 1.4}, {"celsius": 600, "log10_per_second": {"r²SCAN+rVV10": 2.2, "HSE06-D3(BJ)": 3.2, "rev-vdW-DF2": 2.1, "RPBE": -1.4}, "spread_in_decades": 1.1}, {"celsius": 800, "log10_per_second": {"r²SCAN+rVV10": 2.1, "HSE06-D3(BJ)": 2.9, "rev-vdW-DF2": 2.0, "RPBE": -0.9}, "spread_in_decades": 0.9}, {"celsius": 1000, "log10_per_second": {"r²SCAN+rVV10": 2.0, "HSE06-D3(BJ)": 2.7, "rev-vdW-DF2": 1.9, "RPBE": -0.5}, "spread_in_decades": 0.8}]}, {"of": "From the path's start over the saddle. The molecule can desorb instead, so this doesn't rank gases by how readily they react.", "rates": [{"celsius": 400, "log10_per_second": {"r²SCAN+rVV10": 10.9, "HSE06-D3(BJ)": 11.2, "rev-vdW-DF2": 10.8, "RPBE": null}, "spread_in_decades": 0.4}, {"celsius": 600, "log10_per_second": {"r²SCAN+rVV10": 11.1, "HSE06-D3(BJ)": 11.4, "rev-vdW-DF2": 11.0, "RPBE": null}, "spread_in_decades": 0.4}, {"celsius": 800, "log10_per_second": {"r²SCAN+rVV10": 11.3, "HSE06-D3(BJ)": 11.4, "rev-vdW-DF2": 11.2, "RPBE": null}, "spread_in_decades": 0.2}, {"celsius": 1000, "log10_per_second": {"r²SCAN+rVV10": 11.3, "HSE06-D3(BJ)": 11.5, "rev-vdW-DF2": 11.3, "RPBE": null}, "spread_in_decades": 0.2}]}, {"of": "Backwards from the path's end over the saddle.", "rates": [{"celsius": 400, "log10_per_second": {"r²SCAN+rVV10": -3.9, "HSE06-D3(BJ)": -4.1, "rev-vdW-DF2": -3.0, "RPBE": -2.0}, "spread_in_decades": 1.1}, {"celsius": 600, "log10_per_second": {"r²SCAN+rVV10": -0.2, "HSE06-D3(BJ)": -0.3, "rev-vdW-DF2": 0.6, "RPBE": 1.3}, "spread_in_decades": 0.9}, {"celsius": 800, "log10_per_second": {"r²SCAN+rVV10": 2.2, "HSE06-D3(BJ)": 2.1, "rev-vdW-DF2": 2.8, "RPBE": 3.4}, "spread_in_decades": 0.7}, {"celsius": 1000, "log10_per_second": {"r²SCAN+rVV10": 3.8, "HSE06-D3(BJ)": 3.7, "rev-vdW-DF2": 4.3, "RPBE": 4.8}, "spread_in_decades": 0.6}]}]}, "notes": ["A separate search over sites and conformers found no product of this equation alone that lies more than 0.05 eV below this path's.", "HSE06-D3(BJ)'s values are less sure, since the program warned of the surface before the step, the path's start, the saddle and the path's end (dispersion reference change)."], "states": {"about": "All of these are r²SCAN+rVV10's, unless a key names another method. An atom's number is its place in the cell, and a bonded neighbour is any atom within about 1.3 times the sum of the covalent radii, which at a saddle can be a mere contact. Energies count from the surface before the step, with any arriving gas far away. An imaginary wavenumber is from DFT's curvature along a direction that the optimiser's model gave, so its size is a lower limit. Stiff vibrations are the harmonic ones above 1300 cm⁻¹, of the atoms around the reacting bonds alone. Bader's charges are left out where their basins were doubtful, and on a slab with covalent bonds between like atoms, where their signs can mislead. Löwdin's are on another scale, and are too positive by the electrons that their orbitals miss, as their mean shows. A slab's gap and edges are those of the whole thin slab at its k-points, surface states and underside included, so they aren't the material's own. Those points omit Γ, so they can overstate even the slab's gap, and serve only to compare states. Where a molecule has no bound empty level, its LUMO is a state of its box. The dipole is the whole cell's, and is positive where its positive end is on top.", "in_order": [{"state": "the surface before the step", "is": "a minimum", "bonded_neighbours_Å": {"Si11": "Si12 2.33, Si27 2.35, Si23 2.35", "Si12": "Si11 2.33, Si24 2.39, Si28 2.39"}, "loewdin_charges_e": {"Si11": 0.23, "Si12": -0.12, "mean of all atoms": 0.04}, "gap_eV": {"r²SCAN+rVV10": 0.42, "HSE06-D3(BJ)": 0.79}, "band_edges_from_the_vacuum_eV": {"r²SCAN+rVV10": {"highest_filled": -5.27, "lowest_empty": -4.85}, "HSE06-D3(BJ)": {"highest_filled": -5.43, "lowest_empty": -4.64}}, "dipole_e_Å": -0.34}, {"state": "the arriving gas", "is": "a molecule of SiHCl₃", "lengths_Å": {"Si145–Cl146": 2.03}, "stiff_vibrations_per_cm": [2303], "bonded_neighbours_Å": {"Si145": "H149 1.47, Cl148 2.03, Cl146 2.03, Cl147 2.03", "Cl146": "Si145 2.03"}, "loewdin_charges_e": {"Si145": 1.09, "Cl146": -0.22, "mean of all atoms": 0.07}, "homo_lumo_gap_eV": {"r²SCAN+rVV10": 7.45, "HSE06-D3(BJ)": 8.21}}, {"state": "the path's start", "is": "a minimum", "energy_eV": -0.39, "lengths_Å": {"Si145–Si12": 3.82, "Cl146–Si11": 2.69, "Si145–Cl146": 2.08}, "stiff_vibrations_per_cm": [2323], "bonded_neighbours_Å": {"Si11": "Si27 2.36, Si23 2.36, Si12 2.38, Cl146 2.69", "Si12": "Si11 2.38, Si24 2.40, Si28 2.40", "Si145": "H149 1.46, Cl147 2.02, Cl148 2.02, Cl146 2.08", "Cl146": "Si145 2.08, Si11 2.69"}, "loewdin_charges_e": {"Si11": 0.25, "Si12": -0.19, "Si145": 1.07, "Cl146": -0.12, "mean of all atoms": 0.04}, "gap_eV": {"r²SCAN+rVV10": 0.46, "HSE06-D3(BJ)": 0.83}, "dipole_e_Å": -0.02}, {"state": "the saddle", "is": "a saddle", "energy_eV": -0.27, "lengths_Å": {"Si145–Si12": 3.06, "Cl146–Si11": 2.39, "Si145–Cl146": 2.16}, "angles_deg": {"Cl146–Si145–Si12": 81, "Si145–Cl146–Si11": 105}, "imaginary_wavenumber_per_cm": 87, "stiff_vibrations_per_cm": [2306], "bonded_neighbours_Å": {"Si11": "Si27 2.36, Si23 2.36, Si12 2.38, Cl146 2.39", "Si12": "Si11 2.38, Si28 2.39, Si24 2.39", "Si145": "H149 1.46, Cl147 2.03, Cl148 2.06, Cl146 2.16", "Cl146": "Si145 2.16, Si11 2.39"}, "loewdin_charges_e": {"Si11": 0.27, "Si12": -0.18, "Si145": 0.99, "Cl146": -0.06, "mean of all atoms": 0.04}, "gap_eV": {"r²SCAN+rVV10": 0.47, "HSE06-D3(BJ)": 0.84}, "dipole_e_Å": -0.23}, {"state": "the path's end", "is": "a minimum", "energy_eV": -2.47, "lengths_Å": {"Si145–Si12": 2.33, "Cl146–Si11": 2.08, "Si145–Cl146": 3.99}, "stiff_vibrations_per_cm": [2238], "bonded_neighbours_Å": {"Si11": "Cl146 2.08, Si27 2.38, Si23 2.38, Si12 2.41", "Si12": "Si145 2.33, Si28 2.37, Si24 2.37, Si11 2.41", "Si145": "H149 1.48, Cl148 2.06, Cl147 2.07, Si12 2.33", "Cl146": "Si11 2.08"}, "loewdin_charges_e": {"Si11": 0.38, "Si12": -0.01, "Si145": 0.81, "Cl146": -0.23, "mean of all atoms": 0.04}, "gap_eV": {"r²SCAN+rVV10": 0.49, "HSE06-D3(BJ)": 0.86}, "dipole_e_Å": -0.43}]}, "structures": {"about": "Positions in Å of the reacting groups and the atoms that hold them, with the vacuum along +z. The slab is periodic in its plane, so two bonded atoms may be printed a cell apart. The minima and saddles are r²SCAN+rVV10's.", "the path's start": "Si11 8.75 7.80 14.54; Si12 11.05 7.80 15.17; Si23 7.93 5.76 13.69; Si24 11.58 5.96 13.71; Si27 7.93 9.85 13.69; Si28 11.58 9.64 13.72; Si145 8.95 7.63 18.36; Cl146 7.47 7.78 16.90; Cl147 9.85 9.43 18.54; Cl148 7.99 7.15 20.07; H149 9.88 6.57 17.96", "the saddle": "Si11 8.68 7.81 14.60; Si12 11.01 7.80 15.08; Si23 7.92 5.76 13.69; Si24 11.59 5.94 13.70; Si27 7.92 9.85 13.70; Si28 11.59 9.67 13.71; Si145 9.98 7.84 17.96; Cl146 8.09 7.79 16.91; Cl147 10.83 9.69 17.96; Cl148 9.17 7.69 19.85; H149 10.77 6.62 17.83", "the path's end": "Si11 8.48 7.81 14.84; Si12 10.90 7.81 14.84; Si23 7.92 5.80 13.71; Si24 11.60 5.88 13.67; Si27 7.92 9.82 13.70; Si28 11.59 9.73 13.64; Si145 11.82 7.97 16.98; Cl146 7.83 7.81 16.82; Cl147 13.85 7.64 16.81; Cl148 11.52 9.88 17.68; H149 11.32 7.04 18.00"}, "notes_on_the_results": {"doubts": ["One of the potential's lowest adsorbed complexes reacted as DFT relaxed it, by this step or another, so there may be a way with no barrier, or a deeper well before the saddle."]}, "run_times": ["relaxations with the learned potential PET-MAD and D3(BJ) (144 atoms): 79 s on 8 vCPUs (AMD EPYC).", "r²SCAN+rVV10 relaxation in our DFT code, with the learned potential PET-MAD choosing the steps, 14 runs (144 to 149 atoms): 84 to 979 s each on 16 vCPUs (AMD EPYC, Intel Xeon, Intel Xeon 6975P-C).", "r²SCAN+rVV10 single point in our DFT code, with a search for lower electronic states, 17 runs (144 to 149 atoms): 157 to 914 s each on 16 vCPUs (AMD EPYC, Intel Xeon).", "search for the step's paths with the learned potential PET-MAD and D3(BJ) (149 atoms): 3,303 s on 16 vCPUs (Intel Xeon).", "r²SCAN+rVV10 relaxation of a molecule in our DFT code, with the learned potential PET-MAD choosing the steps (5 atoms): 15 s on 8 vCPUs (AMD EPYC).", "r²SCAN+rVV10 single point of a molecule in our DFT code, with a search for lower electronic states (5 atoms): 18 s on 8 vCPUs (AMD EPYC).", "r²SCAN+rVV10 search for saddles and their ends in our DFT code, with the learned potential PET-MAD choosing the steps (149 atoms): 2,522 s on 16 vCPUs (Intel Xeon).", "rev-vdW-DF2 single point of a molecule in our DFT code, with a search for lower electronic states (5 atoms): 12 s on 8 vCPUs (AMD EPYC).", "RPBE single point of a molecule in our DFT code, with a search for lower electronic states (5 atoms): 7 s on 8 vCPUs (AMD EPYC).", "HSE06-D3(BJ) single point of a molecule in our DFT code, with a search for lower electronic states (5 atoms): 16 s on 8 vCPUs (AMD EPYC).", "rev-vdW-DF2 single point in our DFT code, with a search for lower electronic states (144 atoms): 115 s on 16 vCPUs (AMD EPYC).", "RPBE single point in our DFT code, with a search for lower electronic states (144 atoms): 66 s on 16 vCPUs (AMD EPYC).", "HSE06-D3(BJ) single point in our DFT code, with a search for lower electronic states (144 atoms): 23 s on one H200.", "rev-vdW-DF2 single points on 3 structures in our DFT code, with a search for lower electronic states (149 atoms): 397 s on 16 vCPUs (Intel Xeon).", "RPBE single points on 3 structures in our DFT code, with a search for lower electronic states (149 atoms): 220 s on 16 vCPUs (AMD EPYC).", "HSE06-D3(BJ) single points on 3 structures in our DFT code, with a search for lower electronic states (149 atoms): 68 s on one H200.", "r²SCAN+rVV10 force constants by finite differences in our DFT code, 4 runs (144 to 149 atoms): 466 to 1,451 s each on 16 vCPUs (AMD EPYC, Intel Xeon).", "r²SCAN+rVV10 force constants by finite differences in our DFT code (5 atoms): 65 s on 8 vCPUs (AMD EPYC).", "search for the lowest product with the learned potential PET-MAD and D3(BJ) (149 atoms): 439 s on 16 vCPUs (AMD EPYC)."]}